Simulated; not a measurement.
{"title": "The residual resistivity of Al3Hf (D022) with Hf on sites of Al, 6.2 for each 100 of all its sites, which is 8% of its Al sites", "composition, at.%": {"Hf": 31.2, "Al": 68.8}, "the perfect crystal": "Al3Hf (D022), I4/mmm (139)", "series": ["The residual resistivity of Al3Hf (D022) with Hf on sites of Al", "The residual resistivity of Al3Hf (D022) with defects, about 6 for each 100 of all the crystal's sites", "The residual resistivity of aluminides with the other element on sites of Al, about 6 for each 100 of all the crystal's sites"], "method": "The Kubo–Greenwood formula, summed by our own script on the levels and velocities of plane-wave PAW DFT in VASP 6.6.1, in r²SCAN, PBEsol and LDA, all on structures that PBEsol relaxed at 400 eV on 2×2×2 k-points. Each method has one self-consistent run on each cell, on 8 other inequivalent k-points, at 400 eV, with a Gaussian smearing of 0.1 eV and the PBE PAW datasets Al and Hf_pv. The runs have no spin, and no moments were tried. A periodic cell conducts perfectly by itself, so each one's conductivity, as a mean over directions, was summed with an added scattering rate η of 0.1 to 0.5 eV (a Lorentzian's half width), and fitted to 1/(ρ + aη) + cη. The result is the cells' mean ρ, and the extrapolation is our own. The atoms are at rest, so it leaves out phonons, as well as grain boundaries, surfaces, spin–orbit coupling and localisation beyond the cell.", "structures found by": "Three supercells of different shapes each had 48 Hf and 144 Al sites. In each, 12 random Al atoms were replaced by Hf. Each cell was shaken and relaxed on the learned potential PET-MAD, and PBEsol then relaxed its atoms and its cell. The disorder is frozen in, and wasn't annealed. We didn't calculate whether the crystal would hold so much, or would hold it in this form, so a real film may instead have other defects, clusters or a second phase.", "our tests": "We compared about 680 of our results with about 3 defects for each 100 sites, in PBEsol, with the dilute limit by another method and program, which they needn't match exactly. In hosts with ample carriers, about 530 defects with no spin gave a median of 0.99 times that limit, with four fifths between 0.78 and 1.22 times, and all between 0.3 and 2.5. Another 70 weak scatterers, whose limit is under 5 µΩ·cm, gave 0.8 to 2.3 times, and 34 that were run with spin 0.2 to 1.9. In semimetals and other hosts with few carriers, 46 gave 0.1 to 3.3 times. That leaves out the cases that we call unresolved and ten whose guests lay in another place, and no larger amount was compared. The functionals share these errors, so their spread is no bound on them.", "lab check": "This method narrowly passed its lab check on crystals. r²SCAN (or PBEsol, for three with moments) was off by a factor of 1.32 on average, where our limit for passing is 1.35, against the measured residual resistivities of 21 crystals with 2 to 26% of vacancies or solutes. It gave 0.6 to 1.3 times the measured value, but 3.5 times for one nitride whose perfect crystal is unstable. It put in the right order all ten pairs that differ only in amount, and whose measured values differ by over 20%. None had interstitials or exchanged atoms, and none was of NiAl, TiN, Ru, Mo, Rh or Ir.", "doubts": ["Spin–orbit coupling, which these values lack, raised the resistivity of a lone defect of their sort by 15% in our other runs."], "results": {"r²SCAN": {"the residual resistivity, in µΩ·cm": 138, "the same from each cell alone, µΩ·cm": [135, 126, 154], "the same from η of 0.2 to 0.6 eV, µΩ·cm": 144, "the same for the perfect crystal, which should give zero, µΩ·cm": 1.1, "states at the Fermi level, per eV and atom": 0.4, "the perfect crystal's states there": 0.27}, "PBEsol": {"the residual resistivity, in µΩ·cm": 143, "the same from each cell alone, µΩ·cm": [141, 131, 157], "the same from η of 0.2 to 0.6 eV, µΩ·cm": 148, "the same for the perfect crystal, which should give zero, µΩ·cm": 1.4, "states at the Fermi level, per eV and atom": 0.44, "the perfect crystal's states there": 0.3}, "LDA": {"the residual resistivity, in µΩ·cm": 145, "the same from each cell alone, µΩ·cm": [143, 133, 160], "the same from η of 0.2 to 0.6 eV, µΩ·cm": 150, "the same for the perfect crystal, which should give zero, µΩ·cm": 1.4, "states at the Fermi level, per eV and atom": 0.45, "the perfect crystal's states there": 0.31}}, "the methods' range, as % of their mean": 5, "the resistivity over the number of defects for each 100 of all the sites, µΩ·cm": {"r²SCAN": 22, "PBEsol": 23, "LDA": 23}, "each element's rough share of the states at the Fermi level within the atoms' spheres, in r²SCAN, %": {"Hf": 85, "Al": 15}, "the relaxed cells, in PBEsol": {"density, g/cm³": 7.09, "the perfect crystal's density, g/cm³": 6.36, "swelling over the perfect crystal with as many sites, % by volume (unsure by 0.5 points or more)": 2.8, "the largest principal strain of any cell against the perfect crystal, at equal volumes, % (unsure by up to 2 points)": 1.3, "rms move of the atoms from their sites, Å": 0.07, "shortest and typical distance from an atom of the first element to the nearest of the second, Å": {"Hf–Hf": [2.88, 2.96], "Hf–Al": [2.7, 2.79], "Al–Al": [2.66, 2.79]}}, "the first cell": {"vectors, Å": [[-7.956, 7.945, -8.808], [3.984, 11.915, 8.801], [11.935, 3.979, -8.803]], "atoms, Å": [["Al", 3.96, 11.95, -13.22], ["Al", -6.02, 7.93, -6.59], ["Al", 11.94, 6.0, -6.64], ["Al", -1.98, 9.93, -8.82], ["Al", 5.94, 4.02, -2.22], ["Al", -3.97, 7.95, -4.43], ["Al", -1.97, 7.96, -6.65], ["Al", 9.95, 9.96, -8.85], ["Al", -0.01, 5.95, -2.24], ["Al", -1.98, 7.92, -2.25], ["Al", 0.0, 7.93, -4.45], ["Al", 2.02, 7.98, -6.62], ["Al", 0.01, 9.95, -6.61], ["Al", 2.01, 9.99, -8.76], ["Al", 3.9, 10.04, -10.99], ["Al", 2.02, 12.04, -11.05], ["Al", 11.93, 7.97, -4.42], ["Al", 1.91, 4.03, 2.2], ["Al", 11.92, 9.95, -6.61], ["Al", 1.96, 5.96, 0.03], ["Al", 3.96, 5.98, -2.18], ["Al", 1.97, 7.94, -2.19], ["Al", 3.94, 8.0, -4.36], ["Al", 5.97, 8.01, -6.58], ["Al", 3.99, 10.01, -6.57], ["Al", 5.99, 9.97, -8.76], ["Al", 8.0, 9.97, -11.03], ["Al", 6.0, 11.91, -11.01], ["Al", -3.97, 11.91, -4.32], ["Al", -1.93, 11.94, -6.63], ["Al", -3.99, 13.83, -6.55], ["Al", 5.96, 5.98, 0.0], ["Al", 7.93, 6.04, -2.24], ["Al", 5.93, 8.01, -2.15], ["Al", 7.98, 7.98, -4.43], ["Al", 9.94, 7.99, -6.63], ["Al", 7.97, 9.99, -6.61], ["Al", 1.97, 13.91, -8.84], ["Al", 4.0, 13.9, -11.06], ["Al", 9.94, 7.93, -2.22], ["Al", -1.93, 9.88, -0.03], ["Al", 0.01, 9.9, -2.22], ["Al", -1.96, 11.88, -2.22], ["Al", 0.02, 11.88, -4.43], ["Al", 1.96, 11.88, -6.62], ["Al", 0.03, 13.9, -6.64], ["Al", 11.94, 11.93, -4.41], ["Al", 1.94, 7.93, 2.24], ["Al", -0.01, 9.92, 2.19], ["Al", 1.96, 9.89, 0.02], ["Al", 3.91, 9.89, -2.17], ["Al", 1.99, 11.88, -2.22], ["Al", 3.98, 11.94, -4.36], ["Al", 6.0, 11.92, -6.62], ["Al", 6.0, 13.9, -8.78], ["Al", 7.99, 13.86, -11.01], ["Al", 6.02, 15.82, -10.98], ["Al", -3.93, 13.88, -2.21], ["Al", 13.91, 11.96, -2.2], ["Al", -1.98, 15.87, -6.58], ["Al", 3.95, 9.94, 2.23], ["Al", 5.92, 9.9, 0.04], ["Al", 8.01, 9.88, -2.21], ["Al", 7.98, 11.91, -4.41], ["Al", 9.98, 11.91, -6.63], ["Al", 8.02, 13.85, -6.61], ["Al", -0.05, 15.9, -4.4], ["Al", 1.91, 15.99, -6.61], ["Al", 7.87, 9.91, 2.23], ["Al", 9.96, 9.9, -0.11], ["Al", 3.94, 17.85, -10.99], ["Al", 9.94, 11.94, -2.24], ["Al", -2.02, 13.87, -0.03], ["Al", 0.01, 13.87, -2.21], ["Al", -1.98, 15.89, -2.25], ["Al", 11.93, 15.92, -4.39], ["Al", 1.95, 11.91, 2.2], ["Al", -0.01, 13.9, 2.19], ["Al", 1.97, 13.91, 0.01], ["Al", 3.94, 13.88, -2.18], ["Al", 2.0, 15.85, -2.16], ["Al", 4.0, 15.86, -4.3], ["Al", 6.09, 15.85, -6.64], ["Al", 4.06, 17.67, -6.62], ["Al", 13.92, 13.93, -0.01], ["Al", 3.96, 9.98, 6.57], ["Al", 13.9, 15.93, -2.2], ["Al", 3.93, 11.92, 4.39], ["Al", 5.89, 11.91, 2.22], ["Al", 3.93, 13.87, 2.19], ["Al", 5.99, 13.84, 0.06], ["Al", 8.02, 13.93, -2.23], ["Al", 5.98, 15.85, -2.22], ["Al", 7.99, 15.87, -4.41], ["Al", 9.97, 15.88, -6.6], ["Al", 8.0, 17.87, -6.65], ["Al", -1.99, 17.9, 0.0], ["Al", -0.04, 17.89, -2.15], ["Al", 5.93, 11.96, 6.63], ["Al", 0.04, 19.83, -4.32], ["Al", 9.98, 13.89, 0.03], ["Al", 11.92, 13.94, -2.19], ["Al", 9.98, 15.9, -2.18], ["Al", 4.03, 19.82, -4.37], ["Al", 5.93, 19.84, -6.65], ["Al", 11.93, 13.92, 2.2], ["Al", 7.93, 7.96, -13.2], ["Al", 1.99, 15.85, 2.17], ["Al", -4.02, 5.95, -6.63], ["Al", 4.06, 17.91, -2.17], ["Al", 1.97, 19.86, -2.13], ["Al", 9.94, 5.99, -8.84], ["Al", -0.04, 2.03, -2.22], ["Al", -2.02, 3.99, -2.24], ["Al", 0.0, 3.97, -4.44], ["Al", 0.02, 5.98, -6.65], ["Al", 6.01, 17.86, 0.0], ["Al", 7.95, 17.81, -2.22], ["Al", 2.13, 7.89, -11.04], ["Al", 7.99, 19.82, -4.5], ["Al", 9.95, 19.86, -6.64], ["Al", 7.94, 21.85, -6.63], ["Al", 1.94, 2.04, 0.0], ["Al", 3.97, 2.02, -2.18], ["Al", 1.97, 3.99, -2.17], ["Al", 4.02, 3.97, -4.36], ["Al", 5.96, 4.05, -6.57], ["Al", 4.02, 6.03, -6.59], ["Al", 5.99, 6.0, -8.79], ["Al", 11.95, 17.89, -2.2], ["Al", 9.97, 4.02, -6.6], ["Al", 7.95, 6.03, -6.6], ["Hf", 15.89, 15.9, -0.02], ["Hf", 2.03, 21.72, -4.37], ["Hf", 0.1, 9.9, -11.03], ["Hf", -4.07, 8.02, -8.78], ["Hf", -4.01, 10.0, -6.59], ["Hf", -1.98, 5.95, -4.48], ["Hf", 0.1, 8.0, -8.81], ["Hf", 2.06, 9.88, -13.25], ["Hf", -0.04, 4.0, -0.02], ["Hf", 2.0, 5.98, -4.4], ["Hf", 3.98, 7.98, -8.77], ["Hf", 5.94, 9.96, -13.23], ["Hf", 3.97, 4.02, 0.0], ["Hf", 5.9, 6.12, -4.37], ["Hf", 7.97, 7.98, -8.79], ["Hf", 10.01, 6.06, -4.45], ["Hf", -1.96, 9.92, -4.42], ["Hf", 0.0, 11.95, -8.87], ["Hf", 0.01, 7.92, -0.01], ["Hf", 1.97, 9.92, -4.41], ["Hf", 3.98, 11.97, -8.82], ["Hf", 3.93, 13.94, -6.59], ["Hf", 5.95, 13.92, -13.19], ["Hf", 5.89, 17.83, -13.13], ["Hf", 6.02, 17.85, -8.86], ["Hf", 3.94, 7.91, 0.08], ["Hf", 3.99, 7.94, 4.38], ["Hf", 5.97, 9.93, -4.38], ["Hf", 5.98, 11.9, -2.16], ["Hf", 7.99, 11.93, -8.82], ["Hf", 7.93, 7.93, 0.0], ["Hf", 9.98, 9.94, -4.41], ["Hf", -1.91, 13.82, -4.4], ["Hf", 0.0, 11.91, -0.02], ["Hf", 1.94, 13.92, -4.4], ["Hf", 3.94, 15.81, -8.84], ["Hf", 1.91, 9.99, 4.41], ["Hf", 3.91, 11.88, 0.02], ["Hf", 5.99, 13.89, -4.41], ["Hf", 8.07, 15.79, -8.82], ["Hf", 6.0, 10.01, 4.44], ["Hf", 7.96, 11.87, 0.0], ["Hf", 2.1, 19.68, -6.6], ["Hf", 8.04, 13.79, 2.24], ["Hf", 9.98, 13.91, -4.42], ["Hf", 11.92, 11.96, -0.03], ["Hf", -0.1, 15.81, -0.03], ["Hf", 2.01, 17.82, -4.31], ["Hf", 1.97, 17.85, 0.0], ["Hf", 1.97, 13.92, 4.38], ["Hf", 4.05, 15.83, -0.01], ["Hf", 6.03, 15.85, 2.22], ["Hf", 6.0, 17.83, -4.45], ["Hf", 8.02, 19.94, -8.86], ["Hf", 5.96, 13.88, 4.43], ["Hf", 8.01, 15.89, 0.01], ["Hf", 9.95, 17.86, -4.42], ["Hf", 5.9, 8.01, -11.01], ["Hf", 11.96, 15.92, 0.03], ["Hf", 7.96, 4.04, -4.42]]}, "run_times": ["relaxations with the learned potential PET-MAD, and not DFT, 4 runs (192 atoms): 22 to 26 s each on 4 vCPUs (Intel Xeon).", "PBEsol relaxation, in VASP, 4 runs (192 atoms): 427 to 2,346 s each on 32 vCPUs (AMD EPYC, Intel Xeon).", "r²SCAN single point with optical matrix elements, in VASP, 6 runs (192 atoms): 1,116 to 2,587 s each on 32 vCPUs (AMD EPYC, Intel Xeon).", "PBEsol single point with optical matrix elements, in VASP, 6 runs (192 atoms): 679 to 1,591 s each on 32 vCPUs (AMD EPYC, Intel Xeon).", "LDA single point with optical matrix elements, in VASP, 6 runs (192 atoms): 717 to 1,915 s each on 32 vCPUs (AMD EPYC, Intel Xeon)."]}